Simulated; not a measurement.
{"formula": "La4Ni3O8", "space_group": "I4/mmm", "property": "Raman spectrum", "method": {"name": "harmonic modes at Γ, from force constants by displacements in r²SCAN+U", "program": "The DFT code, with our own scripts for the modes and their symmetries", "known_error": "In our tests on 11 magnets with a gap, ten of them with a U, half of 62 measured Raman lines were met within 1.2%, and nine in ten within 3.8%."}, "notes": ["Only a few kinds of bond are examined in naming a mode's motion, so it may also stretch others.", "The magnetic order has less symmetry than the atoms, and the modes are averaged over its domains, so any splitting that it causes is left out.", "Scattering by magnons is left out.", "The remaining notes are on the crystal's structure and ground state.", "In our tests on oxides, the gap in r²SCAN with a U missed measured ones by 0.5 eV on average, and was about as often too wide as too narrow.", "r²SCAN+U can choose the wrong magnetic order, or give one to a crystal that really has none."], "caution": "The crystal's structure or ground state is in some doubt; see the notes after the results.", "structure": {"cell": {"a": 4.026, "c": 25.648}, "sites": [["La", "4e", 0, 0, 0.2993], ["La", "4e", 0, 0, 0.4339], ["Ni", "2a", 0, 0, 0], ["Ni", "4e", 0, 0, 0.1196], ["O", "4c", 0, 0.5, 0], ["O", "4d", 0, 0.5, 0.25], ["O", "8g", 0, 0.5, 0.1252]], "relaxed_in": "r²SCAN+U (U = 2.4 eV on Ni)", "starting_structure": "a measured one from the Crystallography Open Database"}, "values": {"lines_allowed_by_symmetry": 12, "strongest_line_cm-1": null, "strongest_line_percent_of_area": null, "strongest_line_efficiency_1e-9_per_cm_per_sr": null, "total_efficiency_1e-9_per_cm_per_sr": null, "lines": [{"frequency_cm-1": 60, "symmetry": "Eg", "kinetic_energy_and_motion": "La 71%, Ni 19%"}, {"frequency_cm-1": 114, "symmetry": "Eg", "kinetic_energy_and_motion": "La 96%"}, {"frequency_cm-1": 118, "symmetry": "A1g", "kinetic_energy_and_motion": "Ni 76%, La 18%"}, {"frequency_cm-1": 153, "symmetry": "Eg", "kinetic_energy_and_motion": "Ni 48%, La 33%, O 19%"}, {"frequency_cm-1": 186, "symmetry": "A1g", "kinetic_energy_and_motion": "La 76%, Ni 22%"}, {"frequency_cm-1": 205, "symmetry": "B1g", "kinetic_energy_and_motion": "O 100%"}, {"frequency_cm-1": 229, "symmetry": "A1g", "kinetic_energy_and_motion": "La 100%"}, {"frequency_cm-1": 312, "symmetry": "Eg", "kinetic_energy_and_motion": "O 82%, Ni 18%"}, {"frequency_cm-1": 317, "symmetry": "B1g", "kinetic_energy_and_motion": "O 100%"}, {"frequency_cm-1": 390, "symmetry": "A1g", "kinetic_energy_and_motion": "O 92%"}, {"frequency_cm-1": 448, "symmetry": "Eg", "kinetic_energy_and_motion": "O 100%"}, {"frequency_cm-1": 486, "symmetry": "Eg", "kinetic_energy_and_motion": "O 88%; stretches Ni–O"}], "optical_modes_by_where_symmetry_allows_them": {"Raman": "4A1g + 2B1g + 6Eg", "infrared": "6A2u + 8Eu", "neither Raman nor infrared": "2B2u"}}, "ground_state": {"method": "r²SCAN+U", "program": "dft", "energy_above_hull_meV_per_atom": 122, "magnetic_order": "antiferromagnetic"}, "notes_on_the_results": {"notes": ["The lines' areas aren't calculated. The DFT code gives a magnet's only in a GGA, and in PBEsol without a U this one has no gap, or almost none.", "A separate calculation of its harmonic spectrum, by frozen waves, found no imaginary mode at its own wavevectors.", "The remaining notes are on the crystal's structure and ground state.", "The lowest calculated mixture of competing phases rests on the fitted energy of Ni, with which that metal's compounds are usually off by 0.1 eV for each of its atoms, and seldom by over 0.3. Alloys and other metal-rich compounds of Ni are left out in r²SCAN+U, and one of them might lower the mixture."]}, "run_times": {"this_property": ["r²SCAN+U finite-difference Γ-point phonons with their ground state, 2 runs (30 atoms, spin-polarised): 59 min (60 k-points) and 3.3 h (280 k-points) on 16 vCPUs (AMD EPYC).", "PBEsol single point (30 atoms, 20 k-points, spin-polarised): 22 s on 4 vCPUs (AMD EPYC).", "Together these used 69 vCPU-hours."]}}